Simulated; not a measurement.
{"formula": "Sr2GaAlSe5", "space_group": "Cmc2_1", "property": "band gap", "method": {"name": "HSE06, without phonons or spin–orbit coupling, but for the values that name the coupling", "program": "dft", "known_error": "In our tests on 150 semiconductors to which it gave 1 to 4 eV, HSE06 missed the measured gap by 0.3 eV on average, and was up to about 1 eV too narrow in ionic ones."}, "notes": ["In our tests on 16 gaps under 4 eV, HSE06 with the coupling was 0.2 eV narrower than measured on average, and it can be 1 eV narrower in an ionic crystal."], "structure": {"cell": {"a": 3.889, "b": 18.713, "c": 12.404}, "sites": [["Sr", "4a", 0, 0.1156, 0], ["Sr", "4a", 0, 0.1231, 0.3794], ["Ga", "4a", 0, 0.4371, 0.2329], ["Al", "4a", 0, 0.2265, 0.6575], ["Se", "4a", 0, 0.0429, 0.6222], ["Se", "4a", 0, 0.2835, 0.0216], ["Se", "4a", 0, 0.3114, 0.2926], ["Se", "4a", 0, 0.3525, 0.687], ["Se", "4a", 0, 0.4956, 0.4007]], "relaxed_in": "r²SCAN+rVV10", "starting_structure": "a calculated one from the Alexandria database"}, "values": {"band_gap_eV": 2.27, "gap_type": "direct", "valence_top_at": "Γ", "conduction_bottom_at": "Γ", "least_direct_gap_eV": 2.27, "band_gap_with_spin_orbit_eV": 2.18}, "ground_state": {"method": "r²SCAN+rVV10", "program": "dft", "energy_above_hull_meV_per_atom": 67, "band_gap_eV": 1.79, "magnetic_order": "none"}, "notes_on_the_results": {"notes": ["The gap with spin–orbit coupling is HSE06's, less the 0.09 eV that the coupling takes from the gap in r²SCAN on this structure."]}, "run_times": {"this_property": ["HSE06 single point with band energies (18 atoms, 20 k-points, bands at 3 k-points): 34 s on 16 vCPUs (AMD EPYC).", "r²SCAN single point, 2 runs (18 atoms): 13 s (20 k-points) and 39 s (80 k-points) on 4 vCPUs (AMD EPYC).", "r²SCAN single point with band energies (18 atoms, 20 k-points, bands at 48 k-points): 17 s on 16 vCPUs (AMD EPYC).", "r²SCAN single point with band energies (18 atoms, 20 k-points, bands at 8 k-points): 20 s on 4 vCPUs (AMD EPYC).", "r²SCAN+SOC single point with band energies (18 atoms, 20 k-points, with a search for the band edges over many further k-points): 2.1 min on 16 vCPUs (AMD EPYC).", "Together these used 52 vCPU-minutes.", "Of these, the runs added for a study of the band edges with spin–orbit coupling (methods run: r²SCAN, r²SCAN+SOC) used 43 vCPU-minutes.", "A calculation may also rest on runs that weren't added for it."]}}